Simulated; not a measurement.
{"formula": "PaTe2At2", "space_group": "C2/m", "property": "band gap", "method": {"name": "HSE06, without phonons or spin–orbit coupling", "program": "dft", "known_error": "We have no test on such magnets, and in our tests on four magnetic dioxides of actinides HSE06 missed the measured gap by 0.3 eV on average."}, "notes": ["Whether the gap is direct is judged in the zone of the magnetic cell, which is twice as large as the crystal's primitive cell and folds its bands.", "Spin–orbit coupling, which is left out, splits the 5f bands of protactinium, and may change this gap markedly.", "HSE06 with spin–orbit coupling isn't set up here for magnets.", "The remaining notes are on the crystal's structure and ground state.", "Nearly all the compounds of At from which the hull is built are copies of like elements' compounds, so a missing competing phase is likelier than usual.", "Few compounds of Pa have been made, so a missing competing phase is likelier than usual.", "Spin–orbit coupling, left out unless a result names it, is strong in At. In our r²SCAN tests it raised four astatides' formation energies by 0.2 eV per At atom, lowered KAtF₄'s by as much, and narrowed the astatides' gaps by up to 0.9 eV.", "A partly filled 5f shell has several states in r²SCAN, and a calculation can end in one that is up to 0.1 eV per atom above the lowest, with another gap and another ranking of the magnetic orders. In our tests, r²SCAN's volumes for metals with moments on uranium, plutonium or americium ran from 6% too small to 15% too large.", "The ground state's moments on protactinium are the spins alone, without the orbital moments that spin–orbit coupling brings. The real moments on protactinium, and their order, may be quite different, and in many such metals they vanish.", "r²SCAN+rVV10 can choose the wrong magnetic order, or give one to a crystal that really has none."], "caution": "The crystal's structure or ground state is in some doubt; see the notes after the results.", "structure": {"cell": {"a": 7.72, "b": 14.15, "c": 7.858, "beta": 110.68}, "sites": [["Pa", "4g", 0, 0.1356, 0], ["Te", "4i", 0.1307, 0, 0.3394], ["Te", "4i", 0.3426, 0, 0.1223], ["At", "8j", 0.2331, 0.2058, 0.7452]], "relaxed_in": "r²SCAN+rVV10", "starting_structure": "a guess, made by putting other elements into another crystal's structure, with its cell estimated from like compounds, by learned potentials and a fit to DFT's volumes"}, "values": {"band_gap_eV": 1.24, "gap_type": "direct", "least_direct_gap_eV": 1.24, "band_gap_with_spin_orbit_eV": null}, "ground_state": {"method": "r²SCAN+rVV10", "program": "dft", "energy_above_hull_meV_per_atom": 10, "band_gap_eV": 0.09, "band_gap_with_spin_orbit_eV": 0.0, "magnetic_order": "antiferromagnetic", "kind_of_order_is_decided_in_this_method": false}, "notes_on_the_results": {"notes": ["The remaining notes are on the crystal's structure and ground state.", "The magnetic order is undecided, since the lowest states are too close to rank with confidence.", "In its magnetic order, a distortion strains the crystal by up to 0.2% and shifts atoms by up to 0.04 Å, which is averaged out in the structure that is given."]}, "run_times": {"this_property": ["HSE06 single point with band energies, 2 runs (20 atoms, 12 k-points, bands at 6 k-points, spin-polarised): 2.3 to 2.7 h each on 32 vCPUs (Intel Xeon).", "PBEsol+U single point, 2 runs (20 atoms, 4 k-points, spin-polarised): 33 s to 1.9 min each on 4 vCPUs (Intel Xeon).", "PBEsol+U single point (20 atoms, 4 k-points, spin-polarised): 3.0 min on 16 vCPUs (Intel Xeon).", "PBEsol+U search for the lowest filling of the orbitals (20 atoms, 4 k-points, spin-polarised, light settings): 12 min on 4 vCPUs (Intel Xeon).", "Together these used 160 vCPU-hours."]}}